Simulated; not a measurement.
{"material": "amorphous Ge₂₆Se₅₀Te₂₄", "nominal_atomic_percent": {"Ge": 26.0, "Se": 50.0, "Te": 24.0}, "how_its_cells_were_made": "A learned potential (a NEP) cooled 6 melts of about 100 atoms (starting temperature 1200 K) at 0.7 K/ps, under 0.3 GPa, and another, PET-MAD, annealed them. VASP, in r²SCAN+rVV10 without spin, then relaxed each glass's atoms and volume at 0 K. The melts were cooled under a load, which was chosen to bring six trial glasses near their measured densities. So fast a quench leaves more disorder than a real glass has, and the composition may really crystallise or unmix.", "cell": "Number 3 of 6. One cell's values scatter about the glass's.", "atoms_in_the_cell": {"Ge": 26, "Se": 50, "Te": 24}, "structure": {"method": "A learned potential's quench, last relaxed in r²SCAN+rVV10 by our DFT code.", "cubic_cell_side_angstrom": 14.779, "positions_angstrom": {"Ge": [[11.38, 6.59, 2.58], [2.34, 13.21, 5.64], [1.06, 10.26, 14.54], [11.7, 12.01, 8.63], [1.29, 2.52, 12.58], [6.45, 8.9, 3.01], [6.69, 10.69, 12.2], [11.98, 7.01, 13.82], [14.72, 12.95, 3.71], [9.36, 0.73, 4.19], [8.26, 6.71, 4.21], [9.55, 0.29, 7.92], [6.61, 0.72, 10.11], [3.82, 7.7, 7.41], [9.01, 3.08, 10.05], [3.88, 3.79, 14.43], [11.87, 0.3, 2.48], [11.1, 6.32, 6.27], [5.94, 2.2, 2.45], [13.19, 5.55, 8.36], [3.14, 1.82, 4.53], [14.5, 11.25, 9.67], [11.03, 5.65, 11.34], [5.41, 9.08, 9.79], [14.65, 4.83, 0.31], [1.66, 5.26, 6.25]], "Se": [[2.21, 12.33, 3.44], [5.09, 10.63, 3.89], [8.08, 1.01, 6.14], [5.9, 6.76, 3.97], [6.09, 8.41, 7.6], [11.46, 1.82, 4.27], [4.53, 14.77, 9.31], [2.53, 1.18, 2.33], [3.2, 8.23, 9.66], [13.44, 10.77, 7.59], [1.46, 6.76, 4.47], [3.98, 0.1, 5.91], [14.28, 2.7, 14.13], [3.22, 1.62, 13.65], [5.79, 11.42, 10.09], [8.28, 13.89, 9.55], [9.81, 10.68, 9.12], [12.93, 4.46, 10.47], [4.3, 4.96, 12.4], [5.03, 3.25, 4.4], [11.31, 13.73, 7.04], [11.81, 7.47, 8.21], [10.79, 2.09, 8.83], [8.73, 9.03, 3.73], [9.14, 1.96, 12.15], [5.51, 11.75, 13.96], [6.52, 8.74, 0.67], [11.16, 1.44, 0.53], [11.83, 7.81, 4.58], [10.91, 4.88, 13.58], [12.74, 12.46, 10.73], [0.09, 13.93, 5.9], [10.24, 13.46, 3.21], [13.86, 10.06, 13.14], [9.06, 5.44, 10.07], [0.72, 5.96, 8.33], [14.18, 14.69, 2.15], [2.76, 8.85, 13.57], [14.35, 6.8, 13.84], [11.36, 7.95, 11.73], [12.47, 4.38, 6.43], [9.44, 5.23, 2.79], [8.26, 1.78, 2.32], [6.49, 8.33, 11.75], [3.9, 5.35, 7.06], [8.76, 6.01, 6.42], [6.02, 3.82, 0.67], [6.98, 2.74, 8.9], [8.97, 11.15, 12.53], [7.64, 11.95, 6.53]], "Te": [[1.89, 4.91, 11.67], [0.91, 1.82, 8.65], [12.12, 14.71, 13.47], [1.72, 12.82, 14.45], [3.52, 12.53, 12.44], [0.92, 2.93, 5.37], [2.26, 4.98, 1.35], [13.11, 4.66, 2.39], [1.75, 12.88, 9.4], [3.48, 2.39, 9.24], [2.06, 8.9, 5.85], [0.32, 9.15, 11.12], [0.2, 0.66, 11.1], [10.94, 8.47, 0.88], [9.38, 10.01, 6.71], [4.72, 0.02, 1.84], [7.01, 12.27, 4.15], [4.11, 7.74, 0.65], [6.7, 1.45, 12.6], [13.31, 10.83, 3.03], [11.6, 12.36, 0.0], [8.87, 12.33, 0.05], [0.55, 9.26, 2.14], [3.16, 11.47, 7.43]]}}, "density": {"method": "The volume that VASP's r²SCAN+rVV10 gave after the learned potential's quench.", "known_error": "It was about 4% under the measured density in 32 chalcogenide glasses and films.", "g_per_cm3": 4.58}, "thermal_conductivity": {"method": "Calculated by the harmonic theory of Allen and Feldman, in r²SCAN+rVV10 without spin, by our plane-wave PAW DFT code. That relaxed the cell's atoms again at its volume, to 0.003 eV/Å, and found its force constants by perturbation theory, at 300 eV and Γ. They were interpolated to 4×4×4 wavevectors, with the long-ranged forces of the Born charges. A mode's diffusivity sums its couplings to the others by the heat flux, and we gave that sum's delta function a Gaussian's standard deviation of 0.35 meV, which is four spacings of the lower half of the modes. The modes have Bose–Einstein statistics, and the structure is frozen at every temperature. Anharmonicity, the long free paths of sound waves, any electrons' heat and a film's interfaces are left out.", "known_error": "It usually reads low, and it failed its check on changes. For about 35 chalcogenide glasses and films at room temperature, it gave a median of about 0.75 of the measured value, and 0.6 to 1.15 for eight in ten. Most bulk selenides read about 0.7, as did Ge₂Sb₂Te₅, the best-measured film, while one laboratory's films and two Te-rich glasses mostly read high. It followed the changes among bulk Ge–Ga–Se glasses, but among like tellurides it did worse than assuming none. Other temperatures are unchecked, and many such glasses soften or crystallise below 600 K.", "at_300_k_w_per_m_k": 0.124, "along_x_y_and_z_at_300_k_w_per_m_k": [0.132, 0.103, 0.138], "by_temperature_w_per_m_k": {"100 K": 0.113, "150 K": 0.119, "200 K": 0.122, "250 K": 0.124, "300 K": 0.124, "400 K": 0.125, "500 K": 0.126, "600 K": 0.126}}, "dielectric_response": {"method": "Perturbation theory in r²SCAN+rVV10 by our DFT code, on one shifted k-point, with the ions' part from the harmonic modes at Γ. One soft mode can dominate that part in a cell.", "known_error": "These weren't checked against measurements, and defect levels in a quenched cell's gap can inflate them. In 99 chalcogenide cells the electronic constant was a median 6% above that of a method in VASP, and the static one 9%.", "electronic_dielectric_constant": 7.52, "static_dielectric_constant": 9.98, "mean_born_charges_e": {"Ge": 2.4, "Se": -1.23, "Te": -0.04}}, "run_times": ["r²SCAN+rVV10 relaxation, perturbation theory with a field and Allen–Feldman sums in our DFT code (100 atoms): 1,191 s on 16 vCPUs (AMD EPYC)."]}